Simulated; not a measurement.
{"formula": "FrCrV2O7", "space_group": "P2/c", "property": "magnetic ordering temperature, exchange couplings and magnons", "method": {"name": "r²SCAN+U (U = 1 eV on Cr and 1 eV on V) fit to collinear orders' energies, with a classical Monte Carlo", "program": "The DFT code and UppASD 6.0.2", "known_error": "On oxides and fluorides with a U it was mostly too low, and came within a quarter of the measured ordering temperature for 7 of 9 in our first test but only 1 of 11 in a second, where it gave 0.1 to 2 times the measured one, and it was far too high for a ferromagnetic iodide."}, "notes": ["These values belong to the calculated collinear order, which may well not be the real one, and another order would have others.", "The couplings are from the energies of collinear orders, with the relaxed crystal held. 15 runs were made, in cells of up to 44 atoms. The k-meshes have 18 to 36 points.", "The Curie–Weiss temperature is much rougher than an ordering temperature, and can have the wrong sign where couplings compete.", "A coupling's neighbours are the number of such pairs that an atom of its first site has, on average.", "With the same couplings, quantum spins S would have mean-field and Curie–Weiss temperatures (S + 1)/S times as large as these classical ones.", "With a U the couplings and magnons may still be too strong. Classical spins order too low, which can hide that in the temperature.", "The values leave out spin–orbit coupling.", "The remaining notes are on the crystal's structure and ground state.", "Nearly all the compounds of Fr from which the hull is built are copies of like elements' compounds, so a missing competing phase is likelier than usual.", "In our tests on oxides, the gap in r²SCAN with a U missed measured ones by 0.5 eV on average, and was about as often too wide as too narrow.", "r²SCAN+U can choose the wrong magnetic order, or give one to a crystal that really has none."], "caution": "Some of these results are doubtful; see the notes after them.", "structure": {"cell": {"a": 9.052, "b": 4.899, "c": 6.906, "beta": 100.12}, "sites": [["Fr", "2e", 0, 0.3723, 0.25], ["Cr", "2b", 0.5, 0.5, 0], ["V", "4g", 0.3446, 0.0041, 0.1268], ["O", "2f", 0.5, 0.714, 0.25], ["O", "4g", 0.1804, 0.1202, 0.6287], ["O", "4g", 0.3131, 0.32, 0.0265], ["O", "4g", 0.398, 0.1586, 0.3906]], "relaxed_in": "r²SCAN+U (U = 1 eV on Cr and 1 eV on V)", "starting_structure": "a guess, made by putting other elements into another crystal's structure, with its cell estimated from like compounds, by learned potentials and a fit to DFT's volumes"}, "values": {"curie_temperature_K": 13, "mean_field_temperature_K": 26, "curie_weiss_temperature_K": 26, "model_keeps_the_order": true, "magnon_bandwidth_meV": 7.3, "mean_spins_with_what_they_induce_μB": {"Cr": 3.0}, "chief_couplings": [{"pair": "Cr–Cr", "distance_Å": 3.45, "neighbours": 2, "J_meV": 1.54}, {"pair": "Cr–Cr", "distance_Å": 4.9, "neighbours": 2, "J_meV": 0.65}, {"pair": "Cr–Cr", "distance_Å": 5.99, "neighbours": 4, "J_meV": 0.59}, {"pair": "Cr–Cr", "distance_Å": 6.91, "neighbours": 2, "J_meV": -0.03}]}, "ground_state": {"method": "r²SCAN+U", "program": "dft", "energy_above_hull_meV_per_atom": 15, "magnetic_order": "ferromagnetic", "kind_of_order_is_decided_in_this_method": false}, "notes_on_the_results": {"notes": ["They are fitted to E = −Σ J e·e over pairs of unit vectors, so a positive J favours parallel spins. There are 5 couplings, out to 9.1 Å, which take in those of longer bonds. Of the couplings, 1 is too small to tell from none, and taken as none. The fit misses the energies by 0.02 meV per spin, where those energies span 5.5 meV per spin.", "All of one atom's couplings add up to: Cr +6.69 meV.", "In the model this order is stable against every small turn, so no spiral, canting or other order lies lower.", "In one direction its order has next to no stiffness, since its layers or chains are hardly coupled or since couplings cancel, and a lone layer or chain of such spins never quite orders. So the Monte Carlo's figure is only an estimate: the temperature at which the order spreads across the finite sample that was simulated, or across one of its layers. Whether and where the real crystal orders would depend on its anisotropy and on quantum fluctuations, which are left out.", "The magnons are from linear spin-wave theory without anisotropy, and some spins twist almost freely, at least in one direction, so no stiffness is given for the long waves.", "The remaining notes are on the crystal's structure and ground state.", "The magnetic order is undecided, since the lowest states are too close to rank with confidence."]}, "run_times": {"this_property": ["r²SCAN+U single point, 14 runs (spin-polarised): from 18 s (22 atoms, 36 k-points) to 96 s (44 atoms, 18 k-points) on 16 vCPUs, summing to 13 min.", "r²SCAN+U single point (22 atoms, 36 k-points, spin-polarised): 92 s on 4 vCPUs (Intel Xeon).", "UppASD, classical Heisenberg Monte Carlo temperature scan with the model's ground state and spin waves (2 spins and 10 couplings per cell, supercells of some thousands of spins): 26 s on 16 vCPUs (AMD EPYC).", "Together these used 3.8 vCPU-hours."]}}